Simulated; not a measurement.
{"formula": "Lu2V2O7", "space_group": "P1", "property": "dielectric response", "method": {"name": "r²SCAN+U (U = 1 eV on V) finite displacements for the vibrations and the Born charges, by forces and Berry phases, and HSE06 perturbation theory for the electronic permittivity, at 0 K, in its magnetic order", "program": "dft", "known_error": "In our tests of this method on magnetic insulators in which HSE06 gave a value, most of them with a U, the electronic permittivity was typically 5% from the measured one (12 crystals, whose mean errors reached 10%), and the static one typically 7% (15, many measured at room temperature, whose mean errors reached 21%)."}, "notes": ["Perturbation theory here doesn't take r²SCAN with spin, so the electronic permittivity is HSE06's, on the same structure.", "The indices and the reflectance, at normal incidence, hold well below the gap and above the vibrations, and the polarisability is by Clausius and Mossotti's relation. A single permittivity is a mean over directions, and the single index and the reflectance follow from the mean electronic permittivity. The principal indices are listed lowest first, and the birefringence is their spread.", "Tensors have x along a and y in the plane of a and b, and a Born tensor is that of the atom at its site's listed position, with a row for each direction of the field. An element's sites are numbered in the structure's order.", "The listed frequencies are harmonic, at Γ and transverse, with each degenerate set given once. Stability away from Γ wasn't calculated.", "The static permittivity is for a cell that keeps its shape, so it leaves out any part from a piezoelectric strain.", "The remaining notes are on the crystal's structure and ground state.", "The crystal's structure is within 0.1 Å of space group P-1.", "In our tests on oxides, the gap in r²SCAN with a U missed measured ones by 0.5 eV on average, and was about as often too wide as too narrow.", "r²SCAN+U can choose the wrong magnetic order, or give one to a crystal that really has none.", "With a U, an order of the d orbitals can distort a crystal far more than it really does."], "caution": "Some of these results are doubtful; see the notes after them.", "structure": {"cell": {"a": 5.667, "b": 7.197, "c": 8.057, "alpha": 84.3, "beta": 81.08, "gamma": 70.83}, "sites": [["Lu", "1a", 0, 0, 0], ["Lu", "1a", 0.0175, 0.4924, 0.5005], ["Lu", "1a", 0.6219, 0.8105, 0.8109], ["Lu", "1a", 0.64, 0.3031, 0.3127], ["V", "1a", 0.0523, 0.4843, 0.0976], ["V", "1a", 0.0926, 0.9655, 0.5633], ["V", "1a", 0.5417, 0.3391, 0.7522], ["V", "1a", 0.5778, 0.8231, 0.2194], ["O", "1a", 0.2412, 0.9524, 0.7467], ["O", "1a", 0.2643, 0.4499, 0.2603], ["O", "1a", 0.3076, 0.4206, 0.9065], ["O", "1a", 0.3347, 0.8804, 0.4043], ["O", "1a", 0.3751, 0.8512, 0.0591], ["O", "1a", 0.3978, 0.3476, 0.5732], ["O", "1a", 0.7085, 0.0951, 0.8165], ["O", "1a", 0.709, 0.5104, 0.7255], ["O", "1a", 0.7201, 0.0097, 0.2338], ["O", "1a", 0.7596, 0.5721, 0.3053], ["O", "1a", 0.8716, 0.737, 0.0092], ["O", "1a", 0.9143, 0.2884, 0.0838], ["O", "1a", 0.9286, 0.7866, 0.5938], ["O", "1a", 0.9301, 0.2119, 0.4943]], "relaxed_in": "r²SCAN+U (U = 1 eV on V)", "starting_structure": "a calculated one from the Alexandria database"}, "values": {"static_permittivity": 25.3, "electronic_permittivity": 4.52, "ionic_permittivity": 20.8, "refractive_index": 2.13, "principal_refractive_indices": [1.95, 1.965, 2.43], "birefringence": 0.48, "reflectance_below_the_gap": 0.13, "electronic_polarisability_Å3_per_formula_unit": 19.7, "static_permittivity_tensor": [[20.3, -1.1, -18.4], [-1.1, 10.7, 2.8], [-18.4, 2.8, 44.8]], "electronic_permittivity_tensor": [[4.48, -0.31, -0.9], [-0.31, 4.0, 0.48], [-0.9, 0.48, 5.09]], "born_charges_e": [{"site": "Lu1", "mean": 4.28, "tensor": [[4.37, 0.24, -0.51], [-0.25, 3.77, 0.16], [-0.31, -0.29, 4.69]]}, {"site": "Lu2", "mean": 4.25, "tensor": [[4.0, 0.06, -0.37], [0.2, 4.07, 0.35], [0.29, -0.09, 4.68]]}, {"site": "Lu3", "mean": 4.47, "tensor": [[4.01, 0.13, -0.77], [0.21, 4.04, 0.5], [0.15, -0.19, 5.37]]}, {"site": "Lu4", "mean": 4.11, "tensor": [[4.51, 0.41, 0.03], [-0.31, 3.92, 0.08], [-0.68, -0.29, 3.89]]}, {"site": "V1", "mean": 2.74, "tensor": [[2.98, 0.42, 1.13], [0.28, 3.32, -0.51], [1.02, -0.64, 1.92]]}, {"site": "V2", "mean": 3.19, "tensor": [[3.1, 0.57, 1.17], [0.51, 4.23, -0.22], [1.95, -0.88, 2.23]]}, {"site": "V3", "mean": 3.78, "tensor": [[3.34, 0.4, 0.23], [0.3, 4.18, -0.09], [1.08, -0.78, 3.82]]}, {"site": "V4", "mean": 3.71, "tensor": [[3.87, 1.34, 0.4], [0.58, 3.53, -0.09], [0.95, -1.36, 3.73]]}, {"site": "O1", "mean": -2.93, "tensor": [[-1.68, 0.29, 0.82], [-0.02, -1.12, -0.99], [-2.67, 0.23, -6.0]]}, {"site": "O2", "mean": -2.47, "tensor": [[-2.16, 0.51, 0.22], [0.2, -1.19, -0.38], [-2.2, 0.43, -4.08]]}, {"site": "O3", "mean": 0.42, "tensor": [[0.29, -0.47, -1.4], [-0.35, -0.57, 0.52], [-1.61, 0.8, 1.52]]}, {"site": "O4", "mean": 0.91, "tensor": [[0.62, -0.85, -2.14], [-0.52, -0.53, 0.76], [-2.43, 1.38, 2.63]]}, {"site": "O5", "mean": -2.71, "tensor": [[-1.81, 0.28, 0.53], [-0.09, -1.06, -0.64], [-3.14, 0.69, -5.25]]}, {"site": "O6", "mean": -2.58, "tensor": [[-1.5, 0.28, 0.3], [-0.05, -0.98, -0.74], [-2.68, 0.24, -5.27]]}, {"site": "O7", "mean": -2.55, "tensor": [[-2.03, 1.78, -0.6], [0.6, -4.31, 0.84], [0.08, -1.14, -1.3]]}, {"site": "O8", "mean": -2.66, "tensor": [[-3.56, -2.45, 0.96], [-0.82, -2.4, -0.37], [2.1, 1.55, -2.01]]}, {"site": "O9", "mean": -2.55, "tensor": [[-3.73, -3.14, 0.23], [-0.74, -2.37, -0.4], [2.23, 2.02, -1.54]]}, {"site": "O10", "mean": -2.73, "tensor": [[-2.61, 1.48, -0.39], [0.55, -3.66, 0.74], [0.75, -1.32, -1.91]]}, {"site": "O11", "mean": -2.79, "tensor": [[-2.61, 1.37, -0.14], [0.51, -3.43, 0.57], [0.66, -1.19, -2.32]]}, {"site": "O12", "mean": -2.41, "tensor": [[-3.11, -2.36, 0.23], [-0.58, -2.46, -0.45], [1.72, 1.26, -1.66]]}, {"site": "O13", "mean": -2.92, "tensor": [[-3.94, -2.57, 1.19], [-0.68, -2.41, -0.54], [2.49, 1.77, -2.41]]}, {"site": "O14", "mean": -2.55, "tensor": [[-2.35, 2.29, -1.11], [0.5, -4.59, 0.91], [0.25, -2.18, -0.72]]}], "infrared_active_frequencies_cm-1": [76, 82, 91, 99, 104, 114, 123, 126, 130, 135, 142, 150, 154, 161, 166, 177, 181, 203, 209, 217, 243, 249, 253, 261, 273, 283, 287, 297, 312, 322, 322, 335, 339, 345, 359, 366, 371, 380, 380, 383, 395, 401, 417, 435, 448, 452, 464, 475, 495, 520, 555, 607, 633, 645, 667, 686, 711, 737, 755, 776, 798, 806, 850], "permittivity_that_each_adds": [0.35, 0.09, 1.77, 0.11, 0.62, 0.57, 0.38, 3.02, 0.11, 0.14, 1.24, 0.62, 0.39, 0.19, 0.38, 0.34, 0.08, 0.04, 0.06, 2.3, 0.12, 0.02, 0.05, 0.01, 0.66, 0.33, 0.08, 0.15, 0.97, 0.16, 0.06, 0.32, 0.08, 0.02, 0.23, 0.59, 0.02, 0.52, 0.28, 0.27, 0.13, 0.21, 0.03, 0.1, 0.01, 0.01, 0.01, 0.01, 0.39, 0.35, 0.28, 0.6, 0.16, 0.46, 0.07, 0.02, 0.03, 0.05, 0.0, 0.07, 0.01, 0.01, 0.01], "other_optical_frequencies_cm-1": [], "highest_polar_longitudinal_frequency_cm-1": 886}, "ground_state": {"method": "r²SCAN+U", "program": "dft", "energy_above_hull_meV_per_atom": 58, "magnetic_order": "ferromagnetic", "kind_of_order_is_decided_in_this_method": false}, "notes_on_the_results": {"notes": ["For one entry of the Born tensor of the site O4, r²SCAN+U gives 2.63 e and HSE06 gives −2.27 e. So large a difference is rare in our runs, and either calculation's Born charges may be far off, as may any figure that rests on them.", "Of the 20.8 that the ions add to the mean permittivity, 3.02 comes from the vibration at 126 cm⁻¹ (kinetic energy 43% Lu, 35% O and 22% V), 2.30 from that at 217 cm⁻¹ (69% O, 21% Lu and 11% V) and 1.77 from that at 91 cm⁻¹ (66% Lu, 20% V and 15% O). The lowest vibration that adds 0.1 or more is at 76 cm⁻¹ (71% Lu and 22% O), and adds 0.35. The polar vibrations' mean frequency, weighted by what each adds and taken over inverse squares, is 153 cm⁻¹.", "The lowest optical vibration's kinetic energy is 71% Lu and 22% O, and the highest one's 73% O and 27% V.", "Where the gap without exact exchange is narrow or closed, as it is here, HSE06's electronic permittivity can be far off.", "For comparison, the crystal was relaxed again and calculated wholly in PBEsol, with a U of 2.4 eV on V. Its volume there is 0.8% smaller. Its gap on the k-mesh is then 0.67 eV. That gives a mean electronic permittivity of 6.35 and a static one of 17.0, with the lowest vibration at 75 cm⁻¹. That relaxation, and any run in PBEsol with phonons or Berry phases, count in this record's times, but not in its values.", "The remaining notes are on the crystal's structure and ground state.", "The crystal's relaxation began in space group C2/m with 11 atoms in the primitive cell, and didn't keep that symmetry.", "Another structure of this formula, one from the Materials Project in space group Fd-3m, lies 23 meV per atom below the crystal.", "The magnetic order is undecided, since the lowest states are too close to rank with confidence.", "The gap depends on the order: in r²SCAN+U and on the same k-points, another state, with opposed spins and no net moment, has a gap that is 0.13 eV wider."]}, "run_times": {"this_property": ["r²SCAN+U finite-difference Γ-point phonons with their ground state (22 atoms, 140 k-points, spin-polarised): 92 min on 16 vCPUs (AMD EPYC).", "r²SCAN+U single point with Berry-phase polarisation, 133 runs (22 atoms, 210 k-points, spin-polarised): 84 s to 3.6 min each on 16 vCPUs, summing to 4.5 h.", "HSE06 single point (22 atoms, 30 k-points, spin-polarised): 27 min on 16 vCPUs (AMD EPYC).", "HSE06 DFPT permittivity and Born charges with their ground state (22 atoms, 30 k-points, spin-polarised): 1.8 h on 32 vCPUs (AMD EPYC).", "PBEsol+U single point, 5 runs (spin-polarised): from 27 s (44 atoms, 18 k-points) to 2.6 min (44 atoms, 96 k-points) on 16 vCPUs (AMD EPYC), summing to 6.4 min.", "PBEsol+U search for the lowest filling of the orbitals (44 atoms, 6 k-points, spin-polarised, light settings): 2.9 min on 16 vCPUs (AMD EPYC).", "PBEsol+U relaxation (44 atoms, 32 k-points, spin-polarised, 9 steps): 3.0 min on 16 vCPUs (AMD EPYC).", "PBEsol+U single point with band energies, 3 runs (22 atoms, 140 k-points, spin-polarised): from 50 s (bands at 15 k-points) to 2.2 min (bands at 238 k-points) on 16 vCPUs (AMD EPYC), summing to 4.2 min.", "PBEsol+U DFPT Γ-point phonons, permittivity and Born charges with their ground state (22 atoms, 80 k-points, further k-points of its own for the field's response, spin-polarised): 16 min on 16 vCPUs (AMD EPYC).", "Together these used 171 vCPU-hours."]}}